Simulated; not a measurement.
{"formula": "Sr6Au3N", "space_group": "P2_1/c", "property": "electric field gradients and quadrupole couplings", "method": {"name": "r²SCAN", "program": "dft", "known_error": "These runs use's own PAW data, which differ from the ground state's."}, "notes": ["The gradients are for atoms at rest. Vzz is the tensor's principal value of largest size. A coupling is the size of eQVzz/h, for the isotope's tabulated quadrupole moment Q (Stone, IAEA, INDC(NDS)-0833, 2021). A site's number counts its element's sites in the structure's order.", "Spin–orbit coupling is left out, which can move the gradients at and beside Au. In our tests it moved some heavy elements' by next to nothing, and Bi's in Bi₂Se₃ by over half."], "caution": "Some of these results are doubtful; see the notes after them.", "values": {"sites": {"Sr1": {"Vzz_1e21_V_per_m2": -9.46, "asymmetry": 0.17, "isotope": "87Sr", "quadrupole_coupling_size_MHz": 69.8, "highest_NQR_line_MHz": 11.6}, "Sr2": {"Vzz_1e21_V_per_m2": -9.77, "asymmetry": 0.25, "isotope": "87Sr", "quadrupole_coupling_size_MHz": 72.1, "highest_NQR_line_MHz": 11.9}, "Sr3": {"Vzz_1e21_V_per_m2": -9.69, "asymmetry": 0.38, "isotope": "87Sr", "quadrupole_coupling_size_MHz": 71.5, "highest_NQR_line_MHz": 11.8}, "Au1": {"Vzz_1e21_V_per_m2": -3.21, "asymmetry": 0.95, "Vzz_axis": "at 72° to its shortest bond (to Sr)", "isotope": "197Au", "quadrupole_coupling_size_MHz": 42.5, "highest_NQR_line_MHz": 24.2}, "Au2": {"Vzz_1e21_V_per_m2": 10.5, "asymmetry": 0.86, "Vzz_axis": "at 12° to its shortest bond (to Sr)", "isotope": "197Au", "quadrupole_coupling_size_MHz": 139, "highest_NQR_line_MHz": 77.9}, "N": {"Vzz_1e21_V_per_m2": 0.87, "asymmetry": 0.33, "isotope": "14N", "quadrupole_coupling_size_MHz": 0.429, "highest_NQR_line_MHz": 0.357}}}, "structure": {"cell": {"a": 7.327, "b": 8.023, "c": 12.793, "beta": 123.48}, "sites": [["Sr", "4e", 0.1477, 0.1667, 0.4424], ["Sr", "4e", 0.2806, 0.7104, 0.4375], ["Sr", "4e", 0.3998, 0.0369, 0.2721], ["Au", "2a", 0, 0, 0], ["Au", "4e", 0.2016, 0.0993, 0.7442], ["N", "2d", 0.5, 0, 0.5]], "relaxed_in": "r²SCAN", "starting_structure": "a calculated one from the Alexandria database"}, "ground_state": {"method": "r²SCAN", "program": "dft", "energy_above_hull_meV_per_atom": 47, "magnetic_order": "none"}, "notes_on_the_results": {"notes": ["At Au1, a coarser mesh of k-points changes the gradient by 10%.", "By Löwdin's projections in the DFT code, Au1's d orbitals hold 9.69 electrons, and dxy + dx²−y² − (dxz + dyz)/2 − dz² is 0.00, with z along the axis of Vzz; Au2's d orbitals hold 9.71 electrons, and dxy + dx²−y² − (dxz + dyz)/2 − dz² is +0.01, with z along the axis of Vzz. These counts move charge from anions to cations, so they compare only between sites with like neighbours, and to about 0.03 electron. A positive imbalance makes Vzz more positive, but uneven p orbitals, which aren't counted, often outweigh it.", "The gradient at Au1 and Au2 is less sure than the known error says. Those of linear gold(I) were 11 to 38% too small, and those of square-planar gold(III) up to 1.9 mm/s off, most of all where the measured one is near zero.", "At Sr1, Sr2, Sr3 and N, a coarser mesh of k-points may change the gradient by up to a quarter, or by 0.04 × 10²¹ V/m² where it is small.", "Where the asymmetry is near 1, Vzz's sign and axis say little."]}, "run_times": {"this_property": ["r²SCAN single point with electric field gradients (20 atoms, 288 k-points): 2.3 min on 16 vCPUs (Intel Xeon).", "r²SCAN single point with electric field gradients on a coarser k-mesh as a check (20 atoms, 150 k-points): 1.9 min on 4 vCPUs (Intel Xeon).", "r²SCAN single point (20 atoms, 150 k-points): 68 s on 16 vCPUs (Intel Xeon).", "Together these used 63 vCPU-minutes."]}}